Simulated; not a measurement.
{"series": "The hops that limit the travel of guests between the sites in bixbyite Sc2O3, at the charge +2", "what_changes": "the guest", "about": "These values are gathered from the members' own records, and the series may have further members that aren't given here. A pair of members is compared in the methods that have both. The methods disagree on it if two put it in opposite orders, each by more than any stated margin, and it's otherwise too close to tell if one is within that margin. Signs are counted likewise. A percentage is null where the mean size is within the margin. Agreement between methods doesn't show that they're right.", "quantities": [{"quantity": "the migration volume, in Å³", "methods_and_checks": ["Plane-wave PAW DFT, from supercells' stresses, with each method on its own lattice. This kind missed its check against measurements. The main methods missed five measured migration volumes, all small, by 93% of their mean size on average. Only one was in a host with a gap, germanium, where r²SCAN has the right sign but over twice the size. No saddle's anisotropy was checked. A migration volume can depend on the supercell's size, mostly in oxides and Ge. In r²SCAN a larger supercell changed 13 of 77 migration volumes by over 10% and 0.5 Å³, with a median of 19% among those. Ten of them were among the 32 in oxides, and two among the five in Ge."], "members": [{"member": "an interstitial Be"}, {"member": "an interstitial Ca"}, {"member": "an interstitial Cu"}, {"member": "an interstitial Hf", "note": "The atom that moves most is Sc. In its lowest form the added Hf has taken a site of Sc, and the atom between the sites is the Sc that it ousted."}, {"member": "an interstitial Mn"}, {"member": "an interstitial Mo", "note": "The atom that moves most is Sc."}, {"member": "an interstitial Ni", "r²SCAN": 4.5, "HSE06": 4.5}, {"member": "an interstitial Pd", "note": "By the search, a change of spin on the way could lower the barrier."}, {"member": "an interstitial Pt"}, {"member": "an interstitial S"}, {"member": "an interstitial Ta", "note": "By the search, a change of spin on the way could lower the barrier."}, {"member": "an interstitial Ti"}, {"member": "an interstitial W", "note": "The atom that moves most is Sc."}, {"member": "an interstitial Zn"}, {"member": "an interstitial Zr", "note": "The atom that moves most is Sc. In its lowest form the added Zr has taken a site of Sc, and the atom between the sites is the Sc that it ousted."}, {"member": "an interstitial vanadium"}]}]}